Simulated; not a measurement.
{"formula": "Cs2NaInBr4", "space_group": "P2/m", "property": "effective masses", "method": {"name": "r²SCAN+rVV10 without spin–orbit coupling or phonons, as the bare bands' conductivity masses, averaged over each edge's carriers at 300 K", "program": "The DFT code and BoltzTraP2 26.3.1", "known_error": "In our tests against HSE06 with spin–orbit coupling, r²SCAN's mean masses were 8% off for the electrons of 12 semiconductors and 13% off for the holes of nine, which were mostly too light."}, "notes": ["A carrier's mass is the harmonic mean over directions.", "The distance to the next band is the least at one k-point, among the states within 0.1 eV of the edge.", "Spin–orbit coupling on its heavy atoms can change the masses markedly.", "Coordinates of k are in the reciprocal axes of the conventional cell.", "The remaining notes are on the crystal's structure and ground state.", "The gap of a halide in r²SCAN+rVV10 is typically 25 to 35% too narrow, by our tests."], "structure": {"cell": {"a": 8.284, "b": 4.707, "c": 8.266, "beta": 108.73}, "sites": [["Cs", "1a", 0, 0, 0], ["Cs", "1e", 0.5, 0.5, 0], ["Na", "1f", 0, 0.5, 0.5], ["In", "1g", 0.5, 0, 0.5], ["Br", "2m", 0.2221, 0, 0.7065], ["Br", "2n", 0.2445, 0.5, 0.2888]], "relaxed_in": "r²SCAN+rVV10", "starting_structure": "a calculated one from the Alexandria database"}, "values": {"electron_mass_mₑ": 0.67, "electron_masses_by_direction_mₑ": {"along b": 0.49, "at 8° from the normal to the bc plane": 0.66, "at 8° from c": 1.1}, "electron_density_of_states_mass_mₑ": 0.67, "effective_density_of_conduction_states_at_300_K_per_cm3": 1.4e+19, "conduction_bottom_at": "zone-boundary point k = (0, 0, 0.5)", "distance_to_the_next_conduction_band_eV": 0.87, "hole_mass_mₑ": 1.6, "hole_masses_by_direction_mₑ": {"at 3° from a": 1.1, "along b": 1.9, "at 3° from the normal to the ab plane": 2.6}, "hole_density_of_states_mass_mₑ": 1.6, "effective_density_of_valence_states_at_300_K_per_cm3": 5e+19, "valence_top_at": "zone-boundary point k = (0, 0.5, 0.5)", "distance_to_the_next_valence_band_eV": 1.61}, "ground_state": {"method": "r²SCAN+rVV10", "program": "dft", "energy_above_hull_meV_per_atom": 86, "magnetic_order": "none"}, "run_times": {"this_property": ["r²SCAN+rVV10 single point with band energies, 2 runs (8 atoms, 32 k-points): 20 s (bands at 35 k-points) and 23 s (bands at 52 k-points) on 4 vCPUs (Intel Xeon).", "r²SCAN+rVV10 single point with band energies, 4 runs (8 atoms, 32 k-points): from 10 s (bands at 281 k-points) to 13 s (bands at 320 k-points) on 16 vCPUs, summing to 45 s.", "BoltzTraP2, band interpolation and Boltzmann transport (8 atoms, 2 bands, 589 irreducible k-points): 21 s on 4 vCPUs (AMD EPYC).", "Together these used 16 vCPU-minutes."]}}